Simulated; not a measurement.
{"formula": "Sr2InNbO6", "space_group": "C2/m", "property": "spin–orbit splittings at the band edges", "method": {"name": "r²SCAN with spin–orbit coupling", "program": "dft", "known_error": "In our tests on 11 semiconductors with no atom heavier than tellurium, r²SCAN's split-off energies were typically 5% under the measured ones (in Carrier and Wei, arXiv:cond-mat/0403409), while its gaps are usually too narrow, and its spin splittings have had only one test against measurement (Sakano et al., arXiv:1205.3005)."}, "notes": ["The bands, and so the gap, were made self-consistent with spin–orbit coupling, with no atom moved.", "The crystal has an inversion, which with time reversal keeps every level twofold, so no band's spins are split.", "Coordinates of k are in the reciprocal axes of the conventional cell.", "The remaining notes are on the crystal's structure and ground state.", "In a wide-gap oxide of Ti, V, Nb, Ta, Mo or W, the gap in r²SCAN is typically 0 to 15% below the measured edge of absorption, by our tests."], "structure": {"cell": {"a": 9.924, "b": 5.746, "c": 5.786, "beta": 125.39}, "sites": [["Sr", "4i", 0.2496, 0, 0.7409], ["In", "2a", 0, 0, 0], ["Nb", "2d", 0, 0.5, 0.5], ["O", "4i", 0.261, 0, 0.1843], ["O", "8j", 0.0418, 0.2584, 0.303]], "relaxed_in": "r²SCAN", "starting_structure": "a calculated one from the Alexandria database"}, "values": {"r²SCAN_gap_without_the_coupling_eV": 4.13, "r²SCAN_gap_with_the_coupling_eV": 4.12, "valence_top_at": "zone-boundary point k = (1, 0, 0)", "conduction_bottom_at": "zone-boundary point k = (1, 0, 0)", "valence_spin_splitting_meV": 0, "valence_spin_splitting_coefficient_α_eV_Å": 0, "conduction_spin_splitting_meV": 0, "conduction_spin_splitting_coefficient_α_eV_Å": 0}, "ground_state": {"method": "r²SCAN", "program": "dft", "energy_above_hull_meV_per_atom": 0, "magnetic_order": "none"}, "notes_on_the_results": {"notes": ["Without the coupling, neither edge is a threefold level that lies clear of the other bands, so no split-off energy is given."]}, "run_times": {"this_property": ["r²SCAN+SOC single point with band energies (10 atoms, 4×4×4 k-mesh, with a search for the band edges over many further k-points): 7 s on 16 vCPUs (AMD EPYC)."]}}